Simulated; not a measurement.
{"series": "Loss of NH2Me from MH2(NH2Me) as a neutral molecule, in the gas", "what_changes": "the central atom, M", "about": "These values are gathered from the members' own records, and the series may have further members that aren't given here. A pair of members is compared in the methods that have both. The methods disagree on it if two put it in opposite orders, each by more than any stated margin, and it's otherwise too close to tell if one is within that margin. Signs are counted likewise. A percentage is null where the mean size is within the margin. Agreement between methods doesn't show that they're right.", "quantities": [{"quantity": "the reaction's enthalpy at 298 K, in kJ/mol", "methods_and_checks": ["Single points, in Gaussian bases, on PBE0-D3(BJ) structures, with shared vibrational and spin–orbit terms. CCSD(T) is in a triple-zeta basis, with MP2's correction to quadruple zeta. A member may never have been made. The check that follows covers only the members that are marked as within it. On 25 measured binding enthalpies of neutral ligands (mostly CO on transition metals, and amines and ethers on group 13), ωB97M-V is off by a mean of 13 kJ/mol (12%), and misses the marks that were set beforehand."], "members": [{"member": "SiH2(NH2Me)", "ωB97M-V": 129.0, "PBE0-D3(BJ)": 141.9, "r²SCAN-D4": 142.3, "ωB97M(2)": 130.7, "CCSD(T)": 126.3}, {"member": "GeH2(NH2Me)", "ωB97M-V": 106.3, "PBE0-D3(BJ)": 115.7, "r²SCAN-D4": 121.6, "ωB97M(2)": 111.2, "CCSD(T)": 107.5}, {"member": "SnH2(NH2Me)", "ωB97M-V": 95.2, "PBE0-D3(BJ)": 99.6, "r²SCAN-D4": 104.5, "ωB97M(2)": 98.1, "CCSD(T)": 94.3}], "agreement": {"margin": 4.0, "all methods": {"on_each_member's_sign": {"agree": 3, "disagree": 0}, "on_each_pair's_order": {"agree": 3, "disagree": 0}}, "PBE0-D3(BJ) against ωB97M-V": {"on_each_member's_sign": {"agree": 3, "disagree": 0}, "on_each_pair's_order": {"agree": 3, "disagree": 0}, "mean_difference": 8.9, "mean_absolute_difference_as_percent_of_the_mean_size": 8.1, "mean_absolute_difference_in_changes_between_members_as_percent_of_their_mean_size": 25.1}, "r²SCAN-D4 against ωB97M-V": {"on_each_member's_sign": {"agree": 3, "disagree": 0}, "on_each_pair's_order": {"agree": 3, "disagree": 0}, "mean_difference": 12.6, "mean_absolute_difference_as_percent_of_the_mean_size": 11.5, "mean_absolute_difference_in_changes_between_members_as_percent_of_their_mean_size": 17.8}, "ωB97M(2) against ωB97M-V": {"on_each_member's_sign": {"agree": 3, "disagree": 0}, "on_each_pair's_order": {"agree": 3, "disagree": 0}, "mean_difference": 3.17, "mean_absolute_difference_as_percent_of_the_mean_size": 2.9, "mean_absolute_difference_in_changes_between_members_as_percent_of_their_mean_size": 9.5}, "CCSD(T) against ωB97M-V": {"on_each_member's_sign": {"agree": 3, "disagree": 0}, "on_each_pair's_order": {"agree": 3, "disagree": 0}, "mean_difference": -0.8, "mean_absolute_difference_as_percent_of_the_mean_size": 1.5, "mean_absolute_difference_in_changes_between_members_as_percent_of_their_mean_size": 11.5}}}, {"quantity": "the length of the bond that breaks, in Å", "methods_and_checks": ["Relaxed in PBE0-D3(BJ), in the DFT code. On 33 measured gas-phase bond lengths, PBE0-D3(BJ) is off by a mean of 0.009 Å (0.5%), and passes the marks that were set beforehand."], "members": [{"member": "SiH2(NH2Me)", "PBE0-D3(BJ)": 2.013}, {"member": "GeH2(NH2Me)", "PBE0-D3(BJ)": 2.149}, {"member": "SnH2(NH2Me)", "PBE0-D3(BJ)": 2.365}]}]}